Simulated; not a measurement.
{"formula": "Ta2O5", "space_group": "C2/c", "property": "point defect", "of": {"defect": "Na on Ta's site"}, "method": {"name": "DD-RSH-CAM supercell at one k-point, with the atoms relaxed from where r²SCAN left them after a search in PBEsol, and corrected for its size, with r²SCAN's changes of energy in a larger supercell of 168 atoms", "program": "VASP 6.6.1, with our DFT code for the band gap and the permittivities, and pydefect 0.10.1 for the correction", "known_error": "This sort of defect wasn't checked systematically, but donors' levels deeper than 0.1 eV were 0.4 eV from measured ones on average, and anion vacancies' 0.2 eV; those tests had no larger supercell and no relaxation in the hybrid. This method failed a later check on impurities of many sorts, though it would have passed without the cases in Ge. It missed 6 of 24 measured levels, and we allowed at most a fifth. With each missed one put at a band edge, it was off by 19% of the gap on average, and a guess of mid-gap by 28%. That leaves out 82 more, which it hadn't settled or hadn't been run for. Of the 17 in hosts other than Ge it missed 3, and was off by 14%, against that guess's 25%."}, "notes": ["Charges from +4 to −4 were calculated, in a supercell of 70 atoms whose images lie 9.7 Å apart. There, at one mean-value k-point, away from Γ, VASP relaxed 114 defect structures with PBEsol, and then, with r²SCAN, the best at each charge that the defect held. A relaxation stops, often at its first step in the second functional, once it is predicted to gain under 4 meV more in the first or 8 meV in the second, and that gain is counted. One that runs out of steps may have up to 50 meV left. The size correction (after Kumagai and Oba) uses a static permittivity of 20 to 47 by axis.", "This Na has no valence electron left to give once the defect's charge is −4, so at 0 the further holes are on the host's atoms. Only the nearest neighbours are listed, so longer bonds may be left out.", "The remaining notes are on the crystal's structure and ground state.", "In a wide-gap oxide of Ti, V, Nb, Ta, Mo or W, the gap in r²SCAN is typically 0 to 15% below the measured edge of absorption, by our tests."], "caution": "Some of these results are doubtful; see the notes after them.", "values": {"host_band_gap_eV": 5.71, "stable_charges": null, "transition_levels": [{"charges": "+4/+3", "above_valence_band_eV": null, "below_conduction_band_eV": null}, {"charges": "+3/+2", "above_valence_band_eV": null, "below_conduction_band_eV": null}, {"charges": "+2/+1", "above_valence_band_eV": null, "below_conduction_band_eV": null}, {"charges": "+1/0", "above_valence_band_eV": null, "below_conduction_band_eV": null}, {"charges": "0/-1", "above_valence_band_eV": 2.27, "below_conduction_band_eV": 3.44}, {"charges": "-1/-3", "above_valence_band_eV": null, "below_conduction_band_eV": null}, {"charges": "-3/-4", "above_valence_band_eV": 2.68, "below_conduction_band_eV": 3.02}], "capture_of_a_carrier": {"charge_before": -3, "captures": "electron", "zero_phonon_line_eV": 3.02, "relaxation_energy_eV": 2.15, "mean_phonon_energy_meV": 62, "huang_rhys_factor": 34.5, "classical_barrier_to_nonradiative_capture_eV": 0.09, "emission_peak_if_radiative_eV": null, "emission_width_at_300_K_eV": null}}, "structure": {"cell": {"a": 12.82, "b": 4.867, "c": 5.534, "beta": 103.83}, "sites": [["Ta", "8f", 0.1403, 0.2463, 0.2653], ["O", "4e", 0, 0.1032, 0.25], ["O", "8f", 0.1103, 0.4452, 0.975], ["O", "8f", 0.2049, 0.0707, 0.6276]], "relaxed_in": "r²SCAN", "starting_structure": "a calculated one from the Open Quantum Materials Database"}, "ground_state": {"method": "r²SCAN", "program": "our DFT code", "energy_above_hull_meV_per_atom": 0, "magnetic_order": "none"}, "notes_on_the_results": {"notes": ["VASP then relaxed the perfect cell and ten of the defect's structures in DD-RSH-CAM, on the same lattice. The perfect cell's atoms moved by up to 0.07 Å, which gained 0.40 eV, and the defect's structures were given the same moves beforehand. The valence-band top is the perfect cell's highest level, moved by r²SCAN's step from its k-point to the true top. The gap of 5.71 eV is DD-RSH-CAM's by our DFT code on r²SCAN's structure, plus the 0.03 eV by which relaxing widened it at the cell's k-point. These values leave out spin–orbit coupling, which narrows the ground state's gap by 0.04 eV. DD-RSH-CAM's share of exact exchange falls from 100% at short range to 20% at long range, which is the inverse of the crystal's electronic permittivity, and is half way between at 0.3 Å. Where a band edge is made of d levels whose shell isn't full, DD-RSH-CAM's gap can be far too wide: by 1 to 3 eV in the monoxides from MnO to NiO (Liu et al., 2020, J. Phys.: Condens. Matter 32, 015502). In our tests it is 0.7 eV too wide in TiO₂, whose shell is empty, and in LiCoO₂, whose cobalt has no moment, it is 6.5 eV where HSE06 gives 4.2.", "The study in r²SCAN has these doubts. At a charge of +1, but for the move of the valence-band top to HSE06's, holes are bound hardly more deeply than in the perfect crystal, if at all, and may lie on the host. So that charge isn't counted. The closed shell at a charge of +2 came out unstable beside a stable open one, from whose structure it wasn't started. So a lower form or spin of it may have been missed, and its energy and levels aren't settled. The closed shell at a charge of −2 came out unstable beside a stable open one, from whose structure it wasn't started. So a lower form or spin of it may have been missed, and its energy and levels aren't settled. Whether a charge more positive than 0 is stable isn't known, since that turns on an energy that this method can't give. The hybrid started only from its structures, so a level beside a charge of +2, +1 and −2 isn't settled here either.", "With r²SCAN, VASP also relaxed the states that are stable or nearly so in a larger supercell, of 168 atoms whose images lie 12.8 Å apart, and corrected them likewise. That changed their energies by +0.81 eV at +4, +0.52 eV at +3, +0.29 eV at +2, +0.22 eV at +1, +0.09 eV at 0, +0.03 eV at −1, +0.08 eV at −2, +0.18 eV at −3 and +0.31 eV at −4. DD-RSH-CAM wasn't run in that cell, and its energies at those charges are given the same changes. A still larger cell might move a level by up to as much again, either way.", "As the Fermi level rises through the gap, the defect's charge seems to go from +4 to +3, then +2, then +1, then 0, then −1, then −3, then −4. (+4/+3) isn't settled, and came out 1.16 eV above the valence-band top and 4.55 eV below the conduction-band bottom. (+3/+2) isn't settled, and came out 1.39 eV above the valence-band top and 4.31 eV below the conduction-band bottom. (+2/+1) isn't settled, and came out 1.83 eV above the valence-band top and 3.88 eV below the conduction-band bottom. (+1/0) isn't settled, and came out 1.99 eV above the valence-band top and 3.72 eV below the conduction-band bottom. (0/−1) lies 2.27 eV above the valence-band top and 3.44 eV below the conduction-band bottom. (−1/−3) isn't settled, and came out 2.57 eV above the valence-band top and 3.13 eV below the conduction-band bottom. It takes more than one electron at once (negative U), and there the charge −2 lies 0.63 eV higher. (−3/−4) lies 2.68 eV above the valence-band top and 3.02 eV below the conduction-band bottom.", "Counting from the valence-band top, the study from r²SCAN's energies, in HSE06's gap of 4.7 eV, has (+4/+3) at 0.37 eV; (+3/+1) at 0.75 eV; (+1/0) at 1.23 eV; (0/−1) at 1.69 eV; (−1/−4) at 1.72 eV. That puts (+4/+3) 4.33 eV, (+3/+1) 3.94 eV, (+1/0) 3.47 eV, (0/−1) 3.00 eV and (−1/−4) 2.97 eV below HSE06's conduction-band bottom. Not all of that study's levels are settled.", "At a charge of −4, it has 6 O at 2.12 to 2.38 Å, where Ta had 6 O at 1.82 to 2.15 Å. At a charge of −3, with one unpaired electron and 81% of the atoms' spin on one O, it has 6 O at 2.14 to 2.38 Å, where Ta had 6 O at 1.82 to 2.15 Å. At a charge of −1, with one unpaired electron and 75% of the atoms' spin on one O, it has 6 O at 2.15 to 2.22 Å, where Ta had 6 O at 1.82 to 2.15 Å, and lies 0.3 Å off the site, and one O atom has moved 1.5 Å off its site, and two O have formed a bond of 1.33 Å. At a charge of 0, it has 6 O at 2.16 to 2.32 Å, where Ta had 6 O at 1.82 to 2.15 Å, and one O atom has moved 2.0 Å off its site, and two O have formed a bond of 1.39 Å. At a charge of +1, with one unpaired electron and 82% of the atoms' spin on two O, it has 6 O at 2.16 to 2.44 Å, where Ta had 6 O at 1.82 to 2.15 Å, and lies 0.3 Å off the site, and one O atom has moved 1.7 Å off its site, and two O have formed a bond of 1.29 Å.", "At a charge of −2 it can rearrange, but the best such structure that was found misses being stable by 0.63 eV where it comes nearest: it has 6 O at 2.10 to 2.34 Å, where Ta had 6 O at 1.82 to 2.15 Å, and lies 0.3 Å off the site, and one O atom has moved 0.8 Å off its site, and two O have formed a bond of 1.44 Å.", "The defect's own relaxation in DD-RSH-CAM gained 0.41 eV at +4, 0.36 eV at +3, 2.56 eV at +2, 0.19 eV at +1, 0.27 eV at 0, 0.09 eV at −1, 0.07 eV at −2, 0.08 eV at −3 and 0.06 eV at −4.", "At a charge of −3 the defect can capture an electron from the conduction-band bottom, which frees 3.02 eV. The atoms then move, by 4.1 amu^½ Å in mass-weighted distance, and give 2.15 eV to phonons, so the emission peaks at 0.88 eV. Of that relaxation, 0.40 eV is the correction for the cell's size, mostly for the ions' polarisation beyond it. The motion and its forces are only those within the cell. By the forces that set off that motion, the phonons' mean energy is 62 meV, and so the Huang–Rhys factor is 35. That makes the band 0.86 eV wide at half its height in the cold, and 0.94 eV at 300 K. The two states' parabolas cross 0.09 eV up, which is the classical barrier to capture without light. Any error in DD-RSH-CAM's gap passes into these energies. Stiff modes rule the phonons' mean energy, so the Huang–Rhys factor is a lower bound. By these energies so much of what the capture frees goes to phonons that it would hardly give light, so its peak and width are only for information. This hybrid's light wasn't checked against measurement.", "This defect has no settled list of stable charges in r²SCAN, HSE06 or DD-RSH-CAM, so the functionals aren't compared on those, or on whether it has donor or acceptor levels. The one level that can be compared is (0/−1): r²SCAN, HSE06 and DD-RSH-CAM put it 36%, 39% and 40% of the way up their gaps, and differ by 4% of the gap. Levels that aren't settled in r²SCAN, HSE06 or DD-RSH-CAM are left out of this comparison, and the functionals may differ more on those. These results aren't independent: each hybrid starts from r²SCAN's structures and spins and tries no other charge, and r²SCAN takes HSE06's band edges.", "Across a series of dopants on Ta's site in this crystal, r²SCAN, HSE06 and DD-RSH-CAM mostly agree on the trend of the levels that all three give as values. Among 12 dopants, 37 pairs of those levels have the same charges and lie at least 5% of the gap apart in some functional, and all three put 31 of these pairs in the same order. That leaves out any level that one of them doesn't settle, on which they may agree less. On whether a dopant can turn positive, negative, both or neither anywhere in the gap, they agree for 11 of the 12 whose stable charges all three give."]}, "run_times": {"this_property": ["Our DFT code, r²SCAN DFPT permittivity and Born charges with their ground state (14 atoms, 60 k-points, further k-points of its own for the field's response): 9 s on 16 vCPUs (Intel Xeon).", "Our DFT code, RPA@r²SCAN dielectric matrix at one q-point with its ground state (14 atoms, 6 k-points, 699 empty bands, 150 eV screening cutoff): 12 s on 16 vCPUs (AMD EPYC).", "Our DFT code, DD-RSH-CAM single point (14 atoms, 36 k-points): 28 s on 16 vCPUs (AMD EPYC).", "Our DFT code, DD-RSH-CAM's screened stand-in single point with band energies (14 atoms, 36 k-points, bands at 7 k-points): 66 s on 16 vCPUs (AMD EPYC).", "Our DFT code, r²SCAN single point (14 atoms, 60 k-points): 4 s on 4 vCPUs (AMD EPYC).", "Our DFT code, HSE06 single point with band energies (14 atoms, 36 k-points, bands at 7 k-points): 61 s on 16 vCPUs (AMD EPYC).", "Our DFT code, r²SCAN single point with band energies (14 atoms, 120 k-points, bands at 4 k-points): 8 s on 4 vCPUs (AMD EPYC).", "Our DFT code, r²SCAN DFPT Γ-point phonons, permittivity and Born charges with their ground state (14 atoms, 60 k-points, further k-points of its own for the field's response): 23 s on 16 vCPUs (AMD EPYC).", "pydefect, finite-size charge corrections, 126 runs: 2 to 5 s each on 4 vCPUs, summing to 4.8 min.", "Its runs, timed or not, include those on the perfect crystal, and the semilocal search for the defect's structures."]}}